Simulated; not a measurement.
{"formula": "TlCa3Fe2O8", "space_group": "Pmm2", "property": "magnetic ground state among collinear orders", "method": {"name": "r²SCAN+U (U = 2.5 eV on Fe)", "program": "dft", "known_error": "On oxides and halides with a U in our tests, it told rightly whether a magnet has a net moment or is an antiferromagnet in 158 of 184, missed measured ordered moments by 0.3 μB on average, and gave an order to 10 of 11 that really have none. Its competing phases and elements may have used any of our builds. Put on one zero, their energies agreed within 0.13 meV per atom in nine of ten, but about one magnetic run in fifty ended in another state."}, "notes": ["The moments are spins alone, and a site's is that within a sphere whose radius is about 0.4 of its atom's shortest bond.", "A label such as O4 counts that element's sites, in the structure's order.", "The values with spin–orbit coupling rest on a further run, with no atom moved and the spins started along c. All the others leave it out."], "caution": "Some of these results are doubtful; see the notes after them.", "values": {"magnetic_order": "antiferromagnetic", "kind_of_order_is_decided_in_this_method": true, "net_moment_μB_per_formula_unit": 0.0, "site_moments_μB": {"Fe": [3.59, -3.59], "O4": [0.1, -0.1], "O5": [0.11, -0.11]}, "with_spin_orbit": {"sizes_of_spin_moments_μB": {"Fe": 3.58}}, "without_it_on_the_same_k_points": {"sizes_of_spin_moments_μB": {"Fe": 3.59}}, "list_of_orders": [{"order": "the ground state's order (spins opposed in none of the Fe–Fe pairs at 3.76 Å, all at 3.88 Å and all at 8.31 Å)", "energy_meV_per_magnetic_atom": -70}, {"order": "spins opposed in none of the Fe–Fe pairs at 3.76 Å, all at 3.88 Å and none at 8.31 Å", "energy_meV_per_magnetic_atom": -65}, {"order": "spins opposed in half of the Fe–Fe pairs at 3.76 Å, all at 3.88 Å and all at 8.31 Å", "energy_meV_per_magnetic_atom": -41}, {"order": "spins opposed in half of the Fe–Fe pairs at 3.76 Å, all at 3.88 Å and none at 8.31 Å", "energy_meV_per_magnetic_atom": -38}, {"order": "parallel spins", "energy_meV_per_magnetic_atom": 0}, {"order": "spins opposed in all of the Fe–Fe pairs at 3.76 Å, all at 3.88 Å and all at 8.31 Å", "energy_meV_per_magnetic_atom": 116}]}, "structure": {"cell": {"a": 3.738, "b": 12.274, "c": 3.745}, "sites": [["Tl", "1a", 0, 0, 0], ["Ca", "1d", 0.5, 0.5, 0.4352], ["Ca", "2h", 0.5, 0.1987, 0.4475], ["Fe", "2g", 0, 0.3427, 0.9376], ["O", "1b", 0, 0.5, 0.9355], ["O", "1c", 0.5, 0, 0.3873], ["O", "2g", 0, 0.1663, 0.9087], ["O", "2g", 0, 0.3349, 0.4367], ["O", "2h", 0.5, 0.3347, 0.94]], "relaxed_in": "r²SCAN+U (U = 2.5 eV on Fe)", "starting_structure": "a calculated one, made by putting other elements into a structure from the Materials Project or the Crystallography Open Database and relaxing it with the learned potential PET-OMat"}, "ground_state": {"method": "r²SCAN+U", "program": "dft", "energy_above_hull_meV_per_atom": 42}, "notes_on_the_results": {"notes": ["By their coarse meshes of k-points, the list's energies can be several meV off.", "Spins are parallel out to 3.74 Å, and opposed in all of the Fe–Fe pairs at 3.86 Å and in none at 5.29 Å. The spins form alternating (010) layers, 3.9 to 8.4 Å apart. The pairs that O bridges at over 140° are Fe–O–Fe at 3.74 Å (174°), all parallel; and Fe–O–Fe at 3.86 Å (180°), all opposed.", "This is the lowest state found from 17 collinear starts. The list's distances and energies, per Fe, are from rougher runs with fewer k-points, on the structure relaxed from parallel spins. With the two compared states relaxed and with the full k-points, this state lies 74 meV per Fe below parallel spins. The list leaves out further states, from −7.1 up.", "The electrons with a U may settle in several states, and this is the lowest that a search found in this cell.", "The crystal comes out as a metal with its U, which suits insulators: a U favours moments, and an order of charges or orbitals that would open a gap can be missed."]}}